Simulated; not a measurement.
{"formula": "Ca12Be17O29", "space_group": "F-43m", "property": "lattice thermal conductivity", "of": {"temperature_K": 600}, "method": {"name": "the phonons' Boltzmann equation with three-phonon, four-phonon and isotope scattering, and wave-like tunnelling between branches, on forces from r²SCAN", "program": "The DFT code, phono3py 4.13 and FourPhonon 1.3, with our own scripts for the force constants", "known_error": "In our test of r²SCAN near 300 K on 7 crystals with such strongly damped phonons, it was typically a factor of 1.4 from the measured value, and mostly too low."}, "notes": ["The conductivity is a mean over directions, for the perfect lattice as it is at 0 K, whether or not that survives to this temperature.", "The force constants were fitted to the forces in 26 randomly displaced supercells, with Born charges found by perturbation theory with r²SCAN.", "The strongest bonds set the cubic forces' share, which says little of a loosely held atom.", "The carriers' medians are weighted by the heat that each mode carries, and that of the free path needn't be the product of the other two. These medians follow whichever modes still carry the heat, so more scattering can raise them.", "Branches are counted from the lowest at each wavevector.", "The phonons' mesh has 125 wavevectors, and a listed mode's share of the heat is that of all its equivalent wavevectors together. The modes nearest Γ also stand for the longer waves that the mesh misses, so their shares, and those of the lowest frequencies, depend on the mesh.", "Tunnelling between branches is in the conductivity, and is left out of the shares of the heat and of the medians.", "An element's sites are numbered in the order in which the structure lists them.", "Wavevectors q are in the reciprocal axes of the conventional cell.", "The remaining notes are on the crystal's structure and ground state.", "The gap in r²SCAN is typically 20 to 30% too narrow, by our tests."], "caution": "Some of these results are doubtful; see the notes after them.", "structure": {"cell": {"a": 13.969}, "sites": [["Ca", "24f", 0.2065, 0, 0], ["Ca", "24g", 0.504, 0.25, 0.25], ["Be", "4a", 0, 0, 0], ["Be", "16e", 0.1744, 0.1744, 0.1744], ["Be", "16e", 0.3435, 0.3435, 0.3435], ["Be", "16e", 0.6585, 0.6585, 0.6585], ["Be", "16e", 0.8623, 0.8623, 0.8623], ["O", "4c", 0.25, 0.25, 0.25], ["O", "16e", 0.9309, 0.9309, 0.9309], ["O", "48h", 0.1135, 0.1135, 0.2508], ["O", "48h", 0.1142, 0.1142, 0.7493]], "relaxed_in": "r²SCAN", "starting_structure": "a measured one from the Crystallography Open Database"}, "values": {"conductivity_W_per_m_K": 2.8, "isotopically_pure_conductivity_W_per_m_K": 2.8, "conductivity_in_100_nm_grains_W_per_m_K": 2.3, "frequency_below_which_heat_is_carried_in_100_nm_grains_cm-1": {"50%": 77, "90%": 164}, "percent_of_heat_by_the_lowest_three_branches_in_100_nm_grains": 73, "lattice_thermal_diffusivity_mm2_per_s": 0.9, "isochoric_heat_capacity_MJ_per_m3_K": 3.09, "heat_carriers": {"median_free_path_nm": 20, "median_speed_km_per_s": 4.7, "median_lifetime_ps": 4.3, "percent_of_heat_capacity_that_carries_half_the_heat": 0.28}, "frequency_below_which_heat_is_carried_cm-1": {"50%": 77, "90%": 149}, "percent_of_heat_by_frequency_cm-1": {"0 to 50": 24, "50 to 75": 24, "75 to 100": 24, "100 to 125": 10, "125 to 150": 9, "150 to 175": 3, "175 to 200": 1, "200 to 225": 1, "225 to 250": 1, "over 250": 4}, "percent_of_heat_by_branch": {"1": 26, "2": 24, "3": 27, "4": 4, "5": 4, "6": 3, "7 to 174": 11}, "modes_that_carry_the_most_heat": [{"branch": 3, "at": "q = (1/5, 1/5, 1/5)", "equivalent_wavevectors": 8, "frequency_cm-1": 71, "speed_km_per_s": 8.2, "lifetime_ps": 5.0, "percent_of_heat": 12.2}, {"branch": 3, "at": "q = (2/5, 0, 0)", "equivalent_wavevectors": 6, "frequency_cm-1": 81, "speed_km_per_s": 8.2, "lifetime_ps": 5.1, "percent_of_heat": 8.7}, {"branch": 2, "at": "q = (1/5, 1/5, 1/5)", "equivalent_wavevectors": 8, "frequency_cm-1": 40, "speed_km_per_s": 4.7, "lifetime_ps": 11, "percent_of_heat": 8.6}, {"branch": 1, "at": "q = (1/5, 1/5, 1/5)", "equivalent_wavevectors": 8, "frequency_cm-1": 40, "speed_km_per_s": 4.7, "lifetime_ps": 11, "percent_of_heat": 8.6}, {"branch": 1, "at": "q = (2/5, 2/5, 0)", "equivalent_wavevectors": 12, "frequency_cm-1": 65, "speed_km_per_s": 4.6, "lifetime_ps": 6.9, "percent_of_heat": 6.2}, {"branch": 2, "at": "q = (3/5, 1/5, 1/5)", "equivalent_wavevectors": 24, "frequency_cm-1": 77, "speed_km_per_s": 4.5, "lifetime_ps": 3.4, "percent_of_heat": 5.4}, {"branch": 3, "at": "q = (2/5, 2/5, 0)", "equivalent_wavevectors": 12, "frequency_cm-1": 110, "speed_km_per_s": 6.9, "lifetime_ps": 2.6, "percent_of_heat": 5.0}, {"branch": 1, "at": "q = (3/5, 1/5, 1/5)", "equivalent_wavevectors": 24, "frequency_cm-1": 74, "speed_km_per_s": 4.1, "lifetime_ps": 3.1, "percent_of_heat": 4.0}], "heat_capacity_weighted_anharmonic_linewidth_percent_of_frequency": 4.2, "cubic_forces_at_classical_thermal_displacements_percent_of_harmonic": 21, "four_phonon_percent_of_heat_carrying_phonons_scattering": 6, "tunnelling_percent_of_conductivity": 30}, "ground_state": {"method": "r²SCAN", "program": "dft", "energy_above_hull_meV_per_atom": 21, "magnetic_order": "none"}, "notes_on_the_results": {"notes": ["The conductivity would be 5% higher without four-phonon scattering, and unchanged in the relaxation-time approximation.", "Our own correction for the longest sound waves, which phono3py's mesh samples poorly, gives 15% of the conductivity.", "The grains' walls are taken to scatter every phonon. The conductivity in grains includes 0.83 W/(m K) of tunnelling, which was calculated again with the walls' scattering added to the modes' widths.", "Tunnelling isn't calculated again for the mean values without four-phonon scattering and with one isotope of each element, but is held at 0.83 W/(m K).", "By the fitted force constants, the lowest optical mode at Γ is 138 cm⁻¹, with 50% of its kinetic energy on Ca (44% on Ca2) and 41% on O (28% on O3 and 11% on O4); and the lowest mode of the waves that double the cell, at L, is 87 cm⁻¹, moving the atoms mostly across the wavevector, with 48% of its kinetic energy on Ca (25% on Ca1 and 23% on Ca2), 40% on O (17% on O3 and 15% on O4) and 12% on Be. A mode can be low because its atoms are heavy, so these shares needn't show which atom is held most loosely.", "At 600 K its phonons are strongly damped. Heat then also shifts their frequencies, which is left out, and can change the value by a third or more.", "A separate calculation of its harmonic spectrum, by frozen waves, found no imaginary mode at its own wavevectors."]}, "run_times": {"this_property": ["Drawing of randomly displaced supercells: 6 s on 4 vCPUs (AMD EPYC).", "r²SCAN single point, 30 runs: from 10 s (174 atoms, 2 k-points) to 51 s (232 atoms, 4 k-points) on 16 vCPUs (AMD EPYC), summing to 14 min.", "r²SCAN DFPT permittivity and Born charges with their ground state (58 atoms, 16 k-points, further k-points of its own for the field's response): 26 s on 16 vCPUs (AMD EPYC).", "phono3py and FourPhonon, phonon Boltzmann transport with three-phonon scattering and randomly sampled four-phonon processes, after a fit of force constants to given forces (58 atoms, 125 three-phonon q-points): 9.5 min on 16 vCPUs (AMD EPYC).", "Together these used 6.3 vCPU-hours."]}}